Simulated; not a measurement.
{"formula": "CaCd4O5", "space_group": "I4/m", "property": "refractive index and optical absorption", "method": {"name": "r²SCAN by independent particles, moved to HSE06's gap, without excitons, local fields, phonons or spin–orbit coupling", "program": "dft", "known_error": "In our tests on 54 crystals with direct gaps over 1.2 eV, it missed the refractive index measured below the gap by 3% on average, while Abbe numbers were about a quarter too high, and absorption near the edge was often only half the measured."}, "notes": ["The onsets share the error of HSE06's gap. In our tests on 31 oxides and halides of Zn, Cd, Ga, In, Ge, Sn or Sb, HSE06's gap was nearly always narrower than the measured one, by 0.55 eV on average.", "Coordinates of k are in the reciprocal axes of the conventional cell.", "The remaining notes are on the crystal's structure and ground state.", "The gap of an oxide of Zn, Cd, In or tetravalent Sn in r²SCAN is often half the real one."], "values": {"refractive_index_at_long_wavelengths": 2.16, "electronic_permittivity": 4.69, "refractive_index_at_589_nm": 2.28, "birefringence_at_long_wavelengths": 0.0, "birefringence_at_589_nm": 0.001, "abbe_number": null, "onset_of_direct_absorption_at_1_per_μm_eV": 2.67, "onset_above_band_gap_eV": 1.04, "onset_of_direct_absorption_at_10_per_μm_eV": 3.28, "direct_absorption_at_589_nm_per_μm": 0, "efficiency_of_an_ideal_solar_cell_0.5_μm_thick_by_direct_absorption_percent": 5.1}, "structure": {"cell": {"a": 7.451, "c": 4.736}, "sites": [["Ca", "2a", 0, 0, 0], ["Cd", "8h", 0.1993, 0.4015, 0], ["O", "2b", 0, 0, 0.5], ["O", "8h", 0.1021, 0.6986, 0]], "relaxed_in": "r²SCAN", "starting_structure": "a calculated one, made by putting other elements into a structure from the Materials Project or the Crystallography Open Database and relaxing it with the learned potential PET-OMat"}, "ground_state": {"method": "r²SCAN", "program": "dft", "energy_above_hull_meV_per_atom": 0, "magnetic_order": "none"}, "notes_on_the_results": {"notes": ["Every transition is moved up by 0.85 eV, which makes the least direct gap 2.59 eV, as in HSE06. The band gap in HSE06 is 1.63 eV, and without phonons nothing is absorbed between the two.", "The transition across r²SCAN's least direct gap, at a point near k = (0.08, 0, 0), is weak: its Kane energy 2|p|²/m is 0.08 eV, as a mean over polarisations (0.12 across c and 0.00 along c). The first transition at that point whose mean Kane energy is 1 eV or more lies 0.13 eV higher.", "Some polarisation reaches 1 per μm at 2.65 eV, and at 2.79 eV all of them do, a spread of 0.15 eV. By axis, it is first reached at 2.79 eV across c and 2.65 eV along c.", "Up to 10 eV, the mean ε₂, smoothed by 0.1 eV, has peaks of 4.0 at 6.9 eV and 3.4 at 8.6 eV.", "The mean index rises by 0.1384 from 656 to 486 nm, for an Abbe number of 9.3, which doesn't count, since the crystal absorbs at or near those wavelengths.", "Sunlight (AM1.5G) offers 24.6 mA/cm² above the band gap of 1.63 eV, of which a film 500 nm thick on a mirror, with no reflection at its front, absorbs 4.3 by direct transitions. With only the radiative loss of a perfect absorber with that gap, a film's efficiency would be 5.1%. With so indirect a gap a real film also absorbs with a phonon's help, as silicon does, and could be far more efficient."]}, "run_times": {"this_property": ["HSE06 single point with band energies (10 atoms, 6×6×6 k-mesh, bands at 4 k-points): 32 s on 16 vCPUs (AMD EPYC).", "r²SCAN single point with independent-particle optics (10 atoms, 256 k-points, 128-point k-mesh for the optics, 95 bands, k·p interpolation between the k-points): 49 s on 4 vCPUs (AMD EPYC).", "r²SCAN single point with independent-particle optics (10 atoms, 256 k-points, 1 k-point for the optics, 20 empty bands): 13 s on 4 vCPUs (AMD EPYC).", "Together these used 13 vCPU-minutes."]}}